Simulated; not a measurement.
{"formula": "Rb3AcSb2O6", "space_group": "P-3m1", "property": "Bader charges", "method": {"name": "r²SCAN, with Bader's analysis of the density", "program": "our DFT code", "known_error": "In our tests on over 100 crystals, our DFT code's and VASP's mean charges of an element differed by 0.01 e in the median, and by about 0.3 e at most, in perchlorates, where our DFT code's match a calculation with all the electrons."}, "notes": ["A Bader charge is not an oxidation state: in a salt it's usually smaller, and in an alloy it also counts how the atoms share the space.", "Our own script averages the atoms' charges, and gives any maximum of the density on a bond between two like atoms of a non-metal or metalloid to those atoms.", "The values leave out spin–orbit coupling.", "The remaining notes are on the crystal's structure and ground state.", "The gap in r²SCAN is typically 20 to 30% too narrow, by our tests."], "values": {"mean_charges_e": {"Rb": 0.84, "Ac": 2.32, "Sb": 1.71, "O": -1.37}, "mean_basin_volumes_Å3": {"Rb": 26.6, "Ac": 21.6, "Sb": 28.7, "O": 18.0}}, "structure": {"cell": {"a": 6.374, "c": 7.58}, "sites": [["Rb", "1a", 0, 0, 0], ["Rb", "2d", "1/3", "2/3", 0.3486], ["Ac", "1b", 0, 0, 0.5], ["Sb", "2d", "1/3", "2/3", 0.8195], ["O", "6i", 0.18, 0.82, 0.6954]], "relaxed_in": "r²SCAN", "starting_structure": "a calculated one from the Alexandria database"}, "ground_state": {"method": "r²SCAN", "program": "our DFT code", "energy_above_hull_meV_per_atom": 0, "magnetic_order": "none"}, "run_times": {"this_property": ["Our DFT code, r²SCAN single point with Bader charges (12 atoms, 144 k-points): 32 s on 4 vCPUs (Intel Xeon)."]}}